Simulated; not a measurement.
{"formula": "Sc8CAs3Se3", "space_group": "R-3m", "property": "electric field gradients and quadrupole couplings", "method": {"name": "r²SCAN", "program": "dft", "known_error": "In our tests on 74 crystals, 83 quadrupole couplings of various elements lay typically 10% from the measured ones, and within 25% four times in five, though small ones can be far off."}, "notes": ["The gradients are for atoms at rest. Vzz is the tensor's principal value of largest size. A coupling is the size of eQVzz/h, for the isotope's tabulated quadrupole moment Q (Stone, IAEA, INDC(NDS)-0833, 2021). A site's number counts its element's sites in the structure's order."], "caution": "Some of these results are doubtful; see the notes after them.", "structure": {"cell": {"a": 7.631, "c": 18.642}, "sites": [["Sc", "6c", 0, 0, 0.2445], ["Sc", "18h", 0.1423, 0.8577, 0.0738], ["C", "3a", 0, 0, 0], ["As", "9d", 0.5, 0, 0.5], ["Se", "9e", 0.5, 0, 0]], "relaxed_in": "r²SCAN", "starting_structure": "a calculated one from the Alexandria database"}, "values": {"sites": {"Sc1": {"Vzz_1e21_V_per_m2": 0.11, "asymmetry": 0.0, "isotope": "45Sc", "quadrupole_coupling_size_MHz": 0.592, "highest_NQR_line_MHz": 0.127}, "Sc2": {"Vzz_1e21_V_per_m2": -0.77, "asymmetry": 0.1, "isotope": "45Sc", "quadrupole_coupling_size_MHz": 4.11, "highest_NQR_line_MHz": 0.88}, "C": {"Vzz_1e21_V_per_m2": -0.1, "asymmetry": 0.0}, "As": {"Vzz_1e21_V_per_m2": -1.82, "asymmetry": 0.95, "Vzz_axis": "at 15° to its shortest bond (to Sc)", "isotope": "75As", "quadrupole_coupling_size_MHz": 13.7, "highest_NQR_line_MHz": 7.79}, "Se": {"Vzz_1e21_V_per_m2": 1.86, "asymmetry": 0.98}}}, "ground_state": {"method": "r²SCAN", "program": "dft", "energy_above_hull_meV_per_atom": 59, "magnetic_order": "none"}, "notes_on_the_results": {"notes": ["By Löwdin's projections, As's p orbital along the axis of Vzz holds 1.38 electrons, and the two across it 1.40 each on average. These counts move charge from anions to cations, so they compare only between sites with like neighbours, and to about 0.03 electron. In our tests an imbalance of under 0.2 electron followed the gradient poorly.", "At Sc1, Sc2, C and Se, a coarser mesh of k-points may change the gradient by up to a quarter, or by 0.04 × 10²¹ V/m² where it is small.", "Where the asymmetry is near 1, Vzz's sign and axis say little."]}, "run_times": {"this_property": ["r²SCAN single point with electric field gradients, 2 runs (15 atoms): 6 s (7×7×7 k-mesh) and 29 s (676 k-points) on 16 vCPUs.", "r²SCAN single point (15 atoms, 7×7×7 k-mesh): 32 s on 16 vCPUs (Intel Xeon).", "Together these used 18 vCPU-minutes."]}}